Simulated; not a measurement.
{"formula": "TiMnRhAl", "space_group": "I-4m2", "property": "a calculation that gave no result", "of": {"calculation": "magnetocrystalline anisotropy", "settings": {"functional": "r2SCAN", "self-consistent": false}}, "method": {"name": "magnetocrystalline anisotropy, for the crystal as relaxed in r²SCAN", "program": "dft"}, "notes": ["The remaining notes are on the crystal's structure and ground state.", "r²SCAN can choose the wrong magnetic order, or give one to a crystal that really has none."], "caution": "The crystal's structure or ground state is in some doubt; see the notes after the results.", "structure": {"cell": {"a": 4.413, "c": 5.89}, "sites": [["Ti", "2a", 0, 0, 0], ["Mn", "2c", 0, 0.5, 0.25], ["Rh", "2d", 0, 0.5, 0.75], ["Al", "2b", 0, 0, 0.5]], "relaxed_in": "r²SCAN", "starting_structure": "a calculated one from the Open Quantum Materials Database"}, "ground_state": {"method": "r²SCAN", "program": "dft", "energy_above_hull_meV_per_atom": 27, "magnetic_order": "antiferromagnetic"}, "notes_on_the_results": {"notes": ["The anisotropy is not settled, since the spins' response to spin–orbit coupling comes out unstable. An unstable response may be the method's fault, or the calculated collinear order may be no minimum.", "The remaining notes are on the crystal's structure and ground state.", "The crystal's relaxation began in space group F-43m with 4 atoms in the primitive cell, and didn't keep that symmetry.", "Calculated moments can open a gap as narrow as this crystal's in one that is really a metal, as r²SCAN's do in TaSe₂, though a real gap may also be wider."]}, "run_times": {"this_calculation": ["r²SCAN single point with force-theorem magnetic anisotropy, stopped by an error, 3 runs (16 atoms, 75 k-points, spin-polarised): 33 to 47 s each on 16 vCPUs (AMD EPYC), summing to 2.0 min."]}}